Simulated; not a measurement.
{"fragment": "Ti(CH3C(CH2)CH3)CpCl2", "formula": "TiC9H13Cl2", "abbreviations": {"Cp": "cyclopentadienyl, C5H5"}, "face": "Al₃Ti(110)", "about": "Part of a network of reactions for the thermal atomic layer deposition of Al3Ti on itself. The slab was cut from the crystal at rev-vdW-DF2's lattice (a = 3.833, c = 8.610 Å), and is 8.1 Å thick, with its lowest 57% of atoms held and Al outermost. In rev-vdW-DF2 it had the lowest surface energy of 23 endings of 9 low-index faces that aren't polar, each in its smallest cell, at chemical potentials midway between those of the film's equilibria with its two neighbouring solids. In rev-vdW-DF2's tests of this slab with Cl, CO and an adatom, a finer k-mesh than the energies' moved an energy of adsorption by up to 0.03 eV (1.9%), a wider cell (where the site was the same) by 0.007 eV (0.5%), and more held layers by 0.07 eV (4.5%), where the percentages are of those energies' mean size.", "method": "Plane-wave PAW DFT. rev-vdW-DF2 made the structures and vibrations, from starts that learned potentials proposed, and r²SCAN+rVV10, optB88-vdW and RPBE are single points on those structures. optB88-vdW is close kin to rev-vdW-DF2, so their agreement shows little, and RPBE has no dispersion, so it binds large fragments too weakly. A star marks what is adsorbed. Each fragment is alone in its cell on a clean face, where a film that grows is crowded and rough. Energies are electronic, with no zero-point energy unless they say so. The slab is Al88Ti24, with its lowest 64 atoms held, in a cell of 1.87 nm² by 27.5 Å, with a dipole correction. Its k-mesh is 2×2 shifted for structures and 2×2 shifted for energies, which are extrapolated from a Gaussian smearing of 0.2 eV. Each energy had a search for lower electronic states. rev-vdW-DF2's also tested for a magnet, and the other methods have spin only where it found one. Free molecules and solids were relaxed in rev-vdW-DF2 too, in cells and meshes of their own, and each method has one cutoff for them and the slab. Atoms count as bonded within 1.22 times the sum of their covalent radii plus 0.1 Å, and hollows of different stacking aren't told apart. Wavenumbers are with the slab held still, so by the reduced mass the stretch of a bond to one of its atoms is too low, by up to about half where that atom is much the lighter.", "search": "The learned potential PET-MAD relaxed 112 starts, which were made by docking it at random sites. It then tried 96 changes to the lowest. Another learned potential relaxed 144 more starts. DFT relaxed 5 of the proposed structures. Its state came from none of those searches' starts, but from a second search or a saddle's descent.", "known_errors": ["Against 9 binding energies of H, O and small molecules on Ru, Rh and Ir, derived from measurements, the mean absolute error was 0.33 eV (29% of the mean size) in rev-vdW-DF2, 0.49 (43%) in r²SCAN+rVV10, 0.33 (29%) in optB88-vdW and 0.29 (25%) in RPBE. In rev-vdW-DF2, all of them were too strong. RPBE's error is mostly that of NH₃ and two alkanes, which it binds too weakly or not at all. In rev-vdW-DF2, 7 differences between them of over 0.2 eV (0.61 on average) were 25% off, and 100% had the right sign. So rev-vdW-DF2 missed our pass mark (0.2 eV and 25%, with differences under 50% off and 85% right in sign). Trends between faces are barely tested. No measured case had a halogen, a precursor or a large ligand, or was on Mo or a compound.", "In all 26 whole reactions that were checked against tabulated enthalpies (of metal halides, carbonyls and RuO₄), all four methods put the way from the gaseous precursor to the film too far uphill, by a mean 1.6 to 1.9 eV a molecule (47% to 57% of the mean size). Their spread doesn't show this error, and how it's shared among the steps is unknown.", "A random 75 early fragments were searched again, about three times as hard and from another seed. In rev-vdW-DF2 that found a state over 0.1 eV lower (3% of a mean formation energy) in 6 of them, by at most 0.8 eV. The larger ones among them had had about 50 to 65 starts on PET-MAD, where later ones have 112."], "first_starts_that_became_something_else_on_PET-MAD": {"Ti(CH3C(CH2)CH3)CpCl* + Cl*": 8, "TiCpCl2* + CH3C(CH2)CH3*": 5, "TiCpCl* + CH3C(CH2)CH3* + Cl*": 1}, "formation_energy_eV": {"reaction": "Ti(solid) + 9 CH4(g) + 2 HCl(g) → Ti(CH3C(CH2)CH3)CpCl2* + 12.5 H2(g)", "rev-vdW-DF2": 4.45, "r²SCAN+rVV10": 5.33, "optB88-vdW": 4.16, "RPBE": 7.99, "range": "3.83 eV, 70% of their mean size (1.17 eV without RPBE)", "signs": "agree"}, "in_rev-vdW-DF2": {"bonded": "Ti to 4 Al and 1 Ti; C to 1 Al (×3); Cl to 1 Al (×2)", "bonds_to_the_slab_Å": {"Ti1–Ti(s)": [2.67], "Ti1–Al(s)": [2.72, 2.85, 2.97, 3.04], "C2–Al(s)": [2.12], "C5–Al(s)": [2.11], "C20–Al(s)": [2.24], "Cl24–Al(s)": [2.38], "Cl25–Al(s)": [2.35]}, "own_bonds_Å": {"Ti1–C2": 2.41, "C2–C5": 1.56, "C5–C6": 1.53, "C5–C10": 1.53, "C14–C16": 1.43, "C16–C18": 1.4, "Ti1–C20": 2.65, "C18–C20": 1.47, "C14–C22": 1.38, "C20–C22": 1.47, "Ti1–Cl24": 2.48, "Ti1–Cl25": 2.46}, "bader_charge_e": -2.49, "bader_charges_e": {"Ti1": 1.11, "C2": -0.69, "C5": -0.5, "C6": 0.01, "C10": 0.01, "C14": -0.03, "C16": -0.14, "C18": -0.19, "C20": -0.49, "C22": -0.08, "Cl24": -0.77, "Cl25": -0.77}, "work_function_eV": {"clean": 4.31, "with_it": 4.21}, "d_band_centre_of_the_bonded_atoms_when_clean_eV": 1.23, "largest_move_of_a_slab_atom_Å": 0.19, "poses_and_their_eV_above_it_on_the_structures_mesh": [["Ti to 4 Al and 1 Ti; C to 1 Al (×3); Cl to 1 Al (×2)", 0.0], ["C to 1 Al; Cl to 1 Al", 0.07], ["C to 1 Al; Cl to 1 Al", 0.1]], "structure_Å": "Ti1 0.00 0.00 1.40; C2 -2.29 -0.34 2.09; H3 -1.60 0.09 2.87; H4 -2.48 -1.37 2.45; C5 -3.62 0.46 2.11; C6 -3.48 1.80 2.83; H7 -3.09 1.65 3.86; H8 -4.45 2.31 2.91; H9 -2.80 2.50 2.32; C10 -4.70 -0.38 2.81; H11 -4.43 -0.56 3.87; H12 -4.84 -1.36 2.32; H13 -5.68 0.14 2.80; C14 0.03 -4.75 2.70; H15 -0.42 -5.73 2.85; C16 1.43 -4.49 2.60; H17 2.23 -5.22 2.75; C18 1.62 -3.12 2.36; H19 2.57 -2.59 2.37; C20 0.30 -2.48 2.28; H21 0.18 -1.57 2.90; C22 -0.66 -3.56 2.53; H23 -1.74 -3.44 2.57; Cl24 2.29 0.14 2.33; Cl25 -0.09 2.28 2.30; Ti(s) 0.20 0.04 -1.26; Al(s) 2.61 0.81 0.08; Al(s) -2.20 -0.80 0.03; Al(s) 0.45 2.60 0.03; Al(s) -0.05 -2.52 0.07; Al(s) -4.34 0.91 0.18"}, "doubts": ["Some of these results are doubtful; see the notes after them."], "notes_on_the_results": {"doubts": ["In DFT 2 of its 5 starts didn't stay whole, and the lowest of those became TiCpCl2* + CH3C(CH2)CH3*, so this minimum may be a high and short-lived one, whose energy is no guide to how strongly the face binds it."]}, "run_times": ["a search for a fragment's poses with the learned potential PET-MAD (137 atoms): 1,534 s on 16 vCPUs (AMD EPYC).", "relaxations with a learned potential, and not DFT (137 atoms): 40 s on one shared H100.", "rev-vdW-DF2 relaxation of a slab, 6 runs (112 to 137 atoms): 39 to 2,680 s each on 16 vCPUs (AMD EPYC, Intel Xeon).", "rev-vdW-DF2 single point on a slab, with a search for lower electronic states, 4 runs (112 to 137 atoms): 21 to 905 s each on 16 vCPUs (AMD EPYC, Intel Xeon).", "r²SCAN+rVV10 single point on a slab, with a search for lower electronic states, 2 runs (112 to 137 atoms): 116 to 121 s each on 16 vCPUs (AMD EPYC).", "optB88-vdW single point on a slab, with a search for lower electronic states, 2 runs (112 to 137 atoms): 41 to 82 s each on 16 vCPUs (AMD EPYC, Intel Xeon).", "RPBE single point on a slab, with a search for lower electronic states, 2 runs (112 to 137 atoms): 27 to 30 s each on 16 vCPUs (AMD EPYC).", "rev-vdW-DF2 force constants of an adsorbate by finite differences in the DFT code, 5 runs (137 atoms): 885 to 2,777 s each on 16 vCPUs (Intel Xeon)."]}